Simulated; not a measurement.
{"subject": "A step of wet etching: the Si–Ge bond of Si(GeH₃)(OH)₂–GeH₃, attacked in water by H₃O⁺ (hydrolysis), with 3 further water molecules", "context": "The cluster is a free molecule that stands for one site of SiGe, with no lattice to hold it. The etchant is met in acid baths. Clusters and etchants are crossed systematically, so this needn't be a workable etch, and one step's rate isn't a film's etch rate.", "cluster_smiles": "O[Si:1](O)([GeH3])[GeH3:2]", "etchant_smiles": "[OH3+:3]", "numbered_atoms": "1 is the centre, 2 leaves it, and 3 or an atom like it attacks. Protons on N, O, S and halogens are free to move, so the names are of the starting forms.", "total_charge": 1, "method": {"search": "A learned potential (OrbMol-v2), with a correction for the solvent that we fitted to DFT, searched at random for the complexes, intermediates and saddles, with protons passing directly or by way of the other molecules. It kept only paths on which the named etchant breaks the named bond, though a water may bind the centre too, and which leave the cluster's other bonds whole. So an attack by another of the molecules, on another bond or on a capping group may be faster. Most of that search ran on a quicker network that we taught to copy the potential, which then refined the lowest. All structures are closed shells, so no path by way of radicals, or of the solid's own electrons and holes, was searched.", "structures_and_vibrations": "B3LYP-D4 in PySCF, in a C-PCM continuum of water with SMD's radii (but at least 2 Å for metals), then converged the lowest candidates, followed each saddle downhill to both its ends by relaxations in short steps, and gave the vibrations, by differences of its forces. Its basis is def2-SVP on H to F, and def2-TZVP on heavier atoms without the main groups' f functions, with diffuse functions on N, chalcogens and halogens. Every structure, vibration and energy here is from DFT or beyond. ", "energies": "Final energies are single points by PySCF, in the def2-TZVPD basis with density fitting, in SMD's continuum of water at 25 °C, with SMD18's radii for Br and I and at least 2 Å for each metal. Elements past Kr have def2's scalar-relativistic core potentials, and there is no other relativity, no spin–orbit coupling and no counterpoise correction. The second continuum is C-PCM, with 1.2 times the van der Waals radii (1.32 Å for H, and at least 2.4 Å for metals) and no surface tensions. The values in a vacuum are on the same structures. There most ions with two or more negative charges don't bind their last electrons, which only the basis holds in. CCSD(T) is a composite estimate of its basis limit in a vacuum, with ωB97M-V's solvation energy added: Hartree–Fock in quadruple zeta, MP2's correlation extrapolated from triple and quadruple zeta (both by PySCF), and Psi4's DLPNO-CCSD(T) less its local MP2 in triple zeta, with its normal cut-offs, but for a tight one on pairs and looser ones on triples. The bases are jun-cc-pV(n+d)Z for H, B to F and Al to Cl, cc-pwCVnZ for the d block, and aug-cc-pwCVnZ less its highest diffuse shell for the heavier p block, with core potentials from Cu on. The d block's outer cores and the heavier p block's d shells are correlated, and other cores are frozen. On 14 small reactions of ours, the local approximation was 0.014 eV (0.6% of their mean size) from canonical CCSD(T) on average, and at most 0.04 eV (3%), and bound every complex a little too weakly.", "charges_and_bond_orders": "Charges, Wiberg's bond orders (both in intrinsic atomic orbitals) and frontier levels are ωB97M-V's in SMD. Atoms are numbered by their lines in that point's own structure, and angles are in degrees.", "free_energies": "A free energy adds to each method's energy the zero-point and thermal terms of a rigid rotor and harmonic oscillator, with Grimme's free-rotor entropy for soft modes, at 1 mol/L. Each state is the lowest arrangement that was found for it, with no symmetry number or entropy of conformers, so values are for one bond. Changes of conformer and of hydrogen bonds, the moves of protons away from an intermediate's centre or within the reactants' and products' complexes, and a metal's uptake of water are all taken to be fast.", "barriers_and_rates": "The barrier is the largest rise in free energy along the path, from the separate reactants, their complex, or any intermediate that is reached before that rise's top. B3LYP-D4, with estimated thermal terms, judges which minima off the path are so reached. But where such a minimum seemed deep enough to raise the barrier, and its way in lay within about 30 kJ/mol of that top, ωB97M-V at 25 °C settles it for all methods. Every method's barrier is along the path that is lowest by ωB97M-V, which needn't be its own lowest. Rates are Eyring's, with no tunnelling or recrossing. The continuum is that of pure water at 25 °C at every temperature, which is a rough stand-in for a hot or concentrated bath, and its own entropy is counted in the energy. Bringing molecules together costs a gas's entropy here, so a barrier from the separate reactants probably grows too fast with temperature, by roughly 15 kJ/mol in 100 K, and these rates give no reliable activation energy."}, "known_errors": "These calculations missed their check against measurements, in every method. On 31 measured rates of molecules in water, ωB97M-V's barriers are 13 kJ/mol (17%) off on average, which is over a hundredfold in rate. It orders 49 of 53 clearly different pairs of molecules' rates rightly, but its differences are about as far off as the measured ones are large. Against 19 etch rates of Si, Ge and their compounds, each taken as one site's barrier, it's 27 kJ/mol (30%) off, and orders only 16 of 21 clear pairs rightly, so it doesn't predict selectivities. Its 22 activation energies are 30 kJ/mol (51%) too low on average. No molecule tested an oxidation, fluoride's attack on Si, or any bond of Si or Ge but Si–O, and nothing tested HfO₂, ZrO₂, a low-k film or any III–V compound but AlN. For bonds of Ge, ωB97M-V rightly makes SiGe slower than Si in TMAH, but with a barrier 40 kJ/mol (46%) too high. That of Ge in H₂O₂ is 57 (83%) too high, which wrongly makes it slower than Si there, though it really etches far faster. H₃O⁺ has to stay beside the bond, and one of its own few waters attacks, so its barrier is probably higher than in a bath. Water's own path also runs in such a bath, so a barrier above water's doesn't mean that this etchant slows the step. In our own tests, three new searches in place of the one, with an earlier and less thorough way of following them up, moved 102 barriers by 4 kJ/mol (6%) on average, 13 of them by over 10, and by at most 26. Converging and vibrating the structures again in a triple-zeta basis on every atom moved 21 smaller cases' barriers by 1.2 kJ/mol (1.4%) on average, and by at most 4. The forces leave out the grid's response. Adding it, on a finer grid, moved 34 structures' free energies by 0.3 kJ/mol on average (0.4% of a typical barrier), and by at most 3.", "separate_reactants": {"about": "The zero of every level is the cluster alone at 1 mol/L, and the etchant together with its waters at 1 mol/L, each in the continuum.", "cluster": {"centre": "Si2", "centre's_charge": 1.14, "centre's_neighbours": [{"atoms": "Si2–Ge5", "group": "GeH₃, which leaves", "length_ang": 2.399, "bond_order": 0.91, "charge": 0.15}, {"atoms": "Si2–O1", "group": "OH", "length_ang": 1.664, "bond_order": 0.75, "charge": -0.91, "hydrogen_bonds_accepted": 0, "angle_from_the_leaving_atom": 110}, {"atoms": "Si2–O3", "group": "OH", "length_ang": 1.664, "bond_order": 0.75, "charge": -0.91, "hydrogen_bonds_accepted": 0, "angle_from_the_leaving_atom": 110}, {"atoms": "Si2–Ge4", "group": "GeH₃", "length_ang": 2.386, "bond_order": 0.94, "charge": 0.19, "angle_from_the_leaving_atom": 115}], "highest_filled_eV": -9.09, "lowest_empty_eV": 0.843}, "etchant_with_its_waters": {"molecules": "H₃O⁺ + 3 H₂O", "highest_filled_eV": -12.24, "imaginary_modes_counted_as_real_per_cm": ["30i"]}}, "mechanism": "direct: no adduct of the new group was found to lie on the path", "lowest_path_found": [{"point": "the reactants' complex", "molecules": "Ge₂SiH₈O₂ + H₃O⁺ + 3 H₂O", "energy_without_thermal_terms_by_ωB97M-V_kJ_per_mol": -41.3, "centre": "Si2", "centre's_charge": 1.11, "centre's_neighbours": [{"atoms": "Si2–Ge5", "group": "GeH₃, which leaves", "length_ang": 2.392, "bond_order": 0.94, "charge": 0.19}, {"atoms": "Si2–O1", "group": "OH", "length_ang": 1.676, "bond_order": 0.72, "charge": -0.87, "hydrogen_bonds_accepted": 1, "angle_from_the_leaving_atom": 110}, {"atoms": "Si2–O3", "group": "OH", "length_ang": 1.664, "bond_order": 0.75, "charge": -0.89, "hydrogen_bonds_accepted": 1, "angle_from_the_leaving_atom": 106}, {"atoms": "Si2–Ge4", "group": "GeH₃", "length_ang": 2.393, "bond_order": 0.94, "charge": 0.18, "angle_from_the_leaving_atom": 117}]}, {"point": "saddle 1", "what": "Between the two ends of its descents, Si2–O7 forms, Si2–Ge5 breaks and H26 moves from O7 to O9.", "unstable_mode_per_cm": "84i", "that_mode_mostly_changes": ["Si2–Ge5"], "free_energy_at_25_C_kJ_per_mol": {"ωB97M-V": 123.9, "PBE0-D3(BJ)": 122.0, "r²SCAN-D4": 117.2, "LC-ωPBE-D3(BJ)": 139.6, "ωB97M-V in C-PCM": 150.5}, "energy_without_thermal_terms_by_ωB97M-V_kJ_per_mol": 50.7, "centre": "Si2", "centre's_charge": 1.46, "centre's_neighbours": [{"atoms": "Si2–Ge5", "group": "GeH₃, which leaves", "length_ang": 3.156, "bond_order": 0.28, "charge": -0.32}, {"atoms": "Si2–O1", "group": "OH", "length_ang": 1.692, "bond_order": 0.65, "charge": -0.83, "hydrogen_bonds_accepted": 1, "angle_from_the_leaving_atom": 81}, {"atoms": "Si2–O3", "group": "OH", "length_ang": 1.652, "bond_order": 0.76, "charge": -0.89, "hydrogen_bonds_accepted": 0, "angle_from_the_leaving_atom": 83}, {"atoms": "Si2–Ge4", "group": "GeH₃", "length_ang": 2.378, "bond_order": 0.91, "charge": 0.16, "angle_from_the_leaving_atom": 81}, {"atoms": "Si2–O7", "group": "OH", "length_ang": 1.711, "bond_order": 0.62, "charge": -0.83, "hydrogen_bonds_accepted": 1, "angle_from_the_leaving_atom": 178}], "other_changing_bonds": [{"atoms": "O7–H26", "length_ang": 1.427, "bond_order": 0.24}, {"atoms": "O9–H26", "length_ang": 1.062, "bond_order": 0.58}]}, {"point": "intermediate 1", "what": "an intermediate with the bond broken and a new group on the centre", "molecules": "GeSiH₆O₃ + GeH₃⁻ + 2 H₃O⁺ + H₂O", "free_energy_at_25_C_kJ_per_mol": {"ωB97M-V": 109.8, "PBE0-D3(BJ)": 106.3, "r²SCAN-D4": 97.2, "LC-ωPBE-D3(BJ)": 128.0, "ωB97M-V in C-PCM": 128.7}, "energy_without_thermal_terms_by_ωB97M-V_kJ_per_mol": 43.3, "centre": "Si2", "centre's_charge": 1.57, "centre's_neighbours": [{"atoms": "Si2–Ge5", "group": "GeH₃, which leaves", "length_ang": 4.248, "bond_order": 0, "charge": -0.32}, {"atoms": "Si2–O1", "group": "OH", "length_ang": 1.642, "bond_order": 0.77, "charge": -0.9, "hydrogen_bonds_accepted": 0, "angle_from_the_leaving_atom": 144}, {"atoms": "Si2–O3", "group": "OH", "length_ang": 1.646, "bond_order": 0.73, "charge": -0.86, "hydrogen_bonds_accepted": 1, "angle_from_the_leaving_atom": 42}, {"atoms": "Si2–Ge4", "group": "GeH₃", "length_ang": 2.382, "bond_order": 0.91, "charge": 0.16, "angle_from_the_leaving_atom": 92}, {"atoms": "Si2–O8", "group": "OH", "length_ang": 1.674, "bond_order": 0.67, "charge": -0.85, "hydrogen_bonds_accepted": 1, "angle_from_the_leaving_atom": 80}]}, {"point": "saddle 2", "what": "Between the two ends of its descents, H11 moves from O3 to Ge5 and H26 moves from O9 to O3.", "unstable_mode_per_cm": "916i", "that_mode_mostly_changes": ["O3–H11", "Ge5–H11"], "free_energy_at_25_C_kJ_per_mol": {"ωB97M-V": 103.7, "PBE0-D3(BJ)": 95.9, "r²SCAN-D4": 82.8, "LC-ωPBE-D3(BJ)": 115.9, "ωB97M-V in C-PCM": 117.8}, "energy_without_thermal_terms_by_ωB97M-V_kJ_per_mol": 51.2, "note": "By ωB97M-V, with the thermal terms, it lies under a neighbouring minimum, and so is no barrier from that side.", "centre": "Si2", "centre's_charge": 1.57, "centre's_neighbours": [{"atoms": "Si2–Ge5", "group": "GeH₃, which leaves", "length_ang": 4.146, "bond_order": 0, "charge": -0.18}, {"atoms": "Si2–O1", "group": "OH", "length_ang": 1.645, "bond_order": 0.76, "charge": -0.9, "hydrogen_bonds_accepted": 0, "angle_from_the_leaving_atom": 145}, {"atoms": "Si2–O3", "group": "OH", "length_ang": 1.635, "bond_order": 0.76, "charge": -0.88, "hydrogen_bonds_accepted": 1, "angle_from_the_leaving_atom": 41}, {"atoms": "Si2–Ge4", "group": "GeH₃", "length_ang": 2.382, "bond_order": 0.9, "charge": 0.15, "angle_from_the_leaving_atom": 92}, {"atoms": "Si2–O8", "group": "OH", "length_ang": 1.678, "bond_order": 0.67, "charge": -0.85, "hydrogen_bonds_accepted": 1, "angle_from_the_leaving_atom": 81}], "other_changing_bonds": [{"atoms": "O3–H11", "length_ang": 1.167, "bond_order": 0.46}, {"atoms": "O3–H26", "length_ang": 1.333, "bond_order": 0.31}, {"atoms": "Ge5–H11", "length_ang": 1.932, "bond_order": 0.44}, {"atoms": "O9–H26", "length_ang": 1.109, "bond_order": 0.52}]}, {"point": "the products' complex", "molecules": "GeSiH₆O₃ + GeH₄ + H₃O⁺ + 2 H₂O", "energy_without_thermal_terms_by_ωB97M-V_kJ_per_mol": -119.2, "centre": "Si2", "centre's_charge": 1.55, "centre's_neighbours": [{"atoms": "Si2–Ge5", "group": "GeH₄, which leaves", "length_ang": 4.531, "bond_order": 0, "charge": 0.39}, {"atoms": "Si2–O1", "group": "OH", "length_ang": 1.636, "bond_order": 0.8, "charge": -0.91, "hydrogen_bonds_accepted": 0}, {"atoms": "Si2–O3", "group": "OH", "length_ang": 1.659, "bond_order": 0.72, "charge": -0.87, "hydrogen_bonds_accepted": 1}, {"atoms": "Si2–Ge4", "group": "GeH₃", "length_ang": 2.38, "bond_order": 0.92, "charge": 0.18}, {"atoms": "Si2–O7", "group": "OH", "length_ang": 1.669, "bond_order": 0.7, "charge": -0.87, "hydrogen_bonds_accepted": 1}]}], "barrier": {"range_over_the_methods_kJ_per_mol": 33.3, "that_range_as_percent_of_ωB97M-V's_barrier": 27, "by_ωB97M-V_it_runs": "from the separate reactants to saddle 1", "its_parts_by_ωB97M-V_kJ_per_mol": {"energy_in_a_vacuum": 201.4, "the_continuum": -150.7, "zero_point_energy": 10.7, "thermal_enthalpy": -7.4, "minus_T_times_entropy": 69.8}, "the_same_rise_by_the_structures'_B3LYP-D4_kJ_per_mol": 133.0}, "rates": [{"celsius": 25, "barrier_by_ωB97M-V_kJ_per_mol": 123.9, "log10_of_the_rate_per_second_with_1_mol_per_L_of_etchant": {"ωB97M-V": -8.9, "PBE0-D3(BJ)": -8.6, "r²SCAN-D4": -7.7, "LC-ωPBE-D3(BJ)": -11.7, "ωB97M-V in C-PCM": -13.6}, "log10_of_the_dilute_rate_constant_from_the_separate_reactants_by_ωB97M-V_L_per_mol_s": -8.9}, {"celsius": 80, "barrier_by_ωB97M-V_kJ_per_mol": 136.3, "log10_of_the_rate_per_second_with_1_mol_per_L_of_etchant": {"ωB97M-V": -7.3, "PBE0-D3(BJ)": -7.0, "r²SCAN-D4": -6.3, "LC-ωPBE-D3(BJ)": -9.6, "ωB97M-V in C-PCM": -11.2}}, {"celsius": 160, "barrier_by_ωB97M-V_kJ_per_mol": 154.4, "log10_of_the_rate_per_second_with_1_mol_per_L_of_etchant": {"ωB97M-V": -5.7, "PBE0-D3(BJ)": -5.4, "r²SCAN-D4": -4.9, "LC-ωPBE-D3(BJ)": -7.6, "ωB97M-V in C-PCM": -8.9}}], "another_path": {"mechanism": "associative: the centre takes a new group, and the bond breaks afterwards", "points": ["the reactants' complex", {"point": "saddle 3", "what": "Between the two ends of its descents, Si2–O7 forms, H21 moves from O7 to O9 and H25 moves from O9 to O6.", "unstable_mode_per_cm": "658i", "that_mode_mostly_changes": ["O6–H25", "O9–H25"], "free_energy_at_25_C_kJ_per_mol": {"ωB97M-V": 118.9, "PBE0-D3(BJ)": 107.2, "r²SCAN-D4": 96.1, "LC-ωPBE-D3(BJ)": 121.9, "ωB97M-V in C-PCM": 130.9}, "energy_without_thermal_terms_by_ωB97M-V_kJ_per_mol": 55.6, "note": "By ωB97M-V, with the thermal terms, it lies under a neighbouring minimum, and so is no barrier from that side.", "centre": "Si2", "centre's_charge": 1.27, "centre's_neighbours": [{"atoms": "Si2–Ge5", "group": "GeH₃, which leaves", "length_ang": 2.562, "bond_order": 0.73, "charge": -0.02}, {"atoms": "Si2–O1", "group": "OH", "length_ang": 1.709, "bond_order": 0.66, "charge": -0.85, "hydrogen_bonds_accepted": 1, "angle_from_the_leaving_atom": 92}, {"atoms": "Si2–O3", "group": "OH", "length_ang": 1.75, "bond_order": 0.58, "charge": -0.76, "hydrogen_bonds_accepted": 1, "angle_from_the_leaving_atom": 89}, {"atoms": "Si2–Ge4", "group": "GeH₃", "length_ang": 2.423, "bond_order": 0.87, "charge": 0.12, "angle_from_the_leaving_atom": 91}, {"atoms": "Si2–O7", "group": "OH", "length_ang": 1.782, "bond_order": 0.52, "charge": -0.85, "hydrogen_bonds_accepted": 1, "angle_from_the_leaving_atom": 174}], "other_changing_bonds": [{"atoms": "O6–H25", "length_ang": 1.216, "bond_order": 0.41}, {"atoms": "O7–H21", "length_ang": 1.462, "bond_order": 0.23}, {"atoms": "O9–H21", "length_ang": 1.053, "bond_order": 0.61}, {"atoms": "O9–H25", "length_ang": 1.203, "bond_order": 0.42}], "other_imaginary_modes_counted_as_real_per_cm": ["280i"]}, {"point": "intermediate 2", "what": "an adduct", "molecules": "Ge₂SiH₉O₃⁻ + 2 H₃O⁺ + H₂O", "free_energy_at_25_C_kJ_per_mol": {"ωB97M-V": 127.9, "PBE0-D3(BJ)": 118.5, "r²SCAN-D4": 109.4, "LC-ωPBE-D3(BJ)": 134.7, "ωB97M-V in C-PCM": 141.0}, "energy_without_thermal_terms_by_ωB97M-V_kJ_per_mol": 49.1, "centre": "Si2", "centre's_charge": 1.29, "centre's_neighbours": [{"atoms": "Si2–Ge5", "group": "GeH₃, which leaves", "length_ang": 2.596, "bond_order": 0.69, "charge": -0.04}, {"atoms": "Si2–O1", "group": "OH", "length_ang": 1.728, "bond_order": 0.62, "charge": -0.82, "hydrogen_bonds_accepted": 1, "angle_from_the_leaving_atom": 90}, {"atoms": "Si2–O3", "group": "OH", "length_ang": 1.724, "bond_order": 0.63, "charge": -0.81, "hydrogen_bonds_accepted": 1, "angle_from_the_leaving_atom": 89}, {"atoms": "Si2–Ge4", "group": "GeH₃", "length_ang": 2.42, "bond_order": 0.87, "charge": 0.12, "angle_from_the_leaving_atom": 90}, {"atoms": "Si2–O7", "group": "OH", "length_ang": 1.765, "bond_order": 0.54, "charge": -0.88, "hydrogen_bonds_accepted": 1, "angle_from_the_leaving_atom": 176}]}, {"point": "saddle 4", "what": "Between the two ends of its descents, Si2–Ge5 breaks.", "unstable_mode_per_cm": "100i", "that_mode_mostly_changes": ["Si2–Ge5"], "free_energy_at_25_C_kJ_per_mol": {"ωB97M-V": 132.7, "PBE0-D3(BJ)": 129.0, "r²SCAN-D4": 121.8, "LC-ωPBE-D3(BJ)": 149.7, "ωB97M-V in C-PCM": 151.2}, "energy_without_thermal_terms_by_ωB97M-V_kJ_per_mol": 54.6, "centre": "Si2", "centre's_charge": 1.42, "centre's_neighbours": [{"atoms": "Si2–Ge5", "group": "GeH₃, which leaves", "length_ang": 3.071, "bond_order": 0.33, "charge": -0.29}, {"atoms": "Si2–O1", "group": "OH", "length_ang": 1.692, "bond_order": 0.67, "charge": -0.83, "hydrogen_bonds_accepted": 1, "angle_from_the_leaving_atom": 82}, {"atoms": "Si2–O3", "group": "OH", "length_ang": 1.688, "bond_order": 0.67, "charge": -0.83, "hydrogen_bonds_accepted": 1, "angle_from_the_leaving_atom": 82}, {"atoms": "Si2–Ge4", "group": "GeH₃", "length_ang": 2.378, "bond_order": 0.92, "charge": 0.18, "angle_from_the_leaving_atom": 82}, {"atoms": "Si2–O7", "group": "OH", "length_ang": 1.704, "bond_order": 0.64, "charge": -0.88, "hydrogen_bonds_accepted": 1, "angle_from_the_leaving_atom": 174}]}, "intermediate 1", "saddle 2", "the products' complex"], "barrier_at_25_C_kJ_per_mol": {"ωB97M-V": 132.7, "PBE0-D3(BJ)": 129.0, "r²SCAN-D4": 121.8, "LC-ωPBE-D3(BJ)": 149.7, "ωB97M-V in C-PCM": 151.2}}, "net_reaction": {"about": "That bond's reaction with the neutral reagent, between separate molecules in the continuum with no explicit water, each at 1 mol/L but for water, which is pure. Against eight measured equilibria, ωB97M-V's net reactions are 28 kJ/mol (109%) too favourable for the four in which HF replaces a borate's OH, and 6 (47%) off on average for the rest.", "smiles": "O + O[Si](O)([GeH3])[GeH3] >> O[Si](O)(O)[GeH3] + [GeH4]", "free_energy_at_25_C_kJ_per_mol": {"ωB97M-V": -110.1, "PBE0-D3(BJ)": -94.5, "r²SCAN-D4": -108.8, "LC-ωPBE-D3(BJ)": -100.9, "CCSD(T)": -106.2, "ωB97M-V in C-PCM": -114.1}, "energy_without_thermal_terms_by_ωB97M-V_kJ_per_mol": -93.9}, "other_saddles_or_held_points": {"about": "These are the structures' own B3LYP-D4 energies, with no thermal terms, above the reactants' complex. None is on the paths above.", "list": [{"between": ["the reactants' complex", "an adduct"], "is_a_saddle": true, "energy_kJ_per_mol": 53.9, "changing_bonds_ang": ["Si–O 2.28", "O–H 1.12", "O–H 1.32"]}, {"between": ["an adduct", "an adduct"], "is_a_saddle": true, "energy_kJ_per_mol": 99.5, "changing_bonds_ang": ["O–H 1.20", "O–H 1.21"]}, {"between": ["intermediate 2", "an adduct"], "is_a_saddle": true, "energy_kJ_per_mol": 105.5, "changing_bonds_ang": ["O–H 1.19", "O–H 1.22"]}, {"between": ["intermediate 1", "an intermediate with the bond broken and a new group on the centre"], "is_a_saddle": true, "energy_kJ_per_mol": 116.2, "changing_bonds_ang": ["O–H 1.21", "O–H 1.20"]}, {"between": ["the products' complex", "an adduct"], "is_a_saddle": true, "energy_kJ_per_mol": 120.5, "changing_bonds_ang": ["Si–Ge 3.22", "Ge–H 2.60"]}, {"between": ["intermediate 1", "a side reaction's product"], "is_a_saddle": true, "energy_kJ_per_mol": 123.8, "changing_bonds_ang": ["Si–Ge 3.23", "O–H 1.48", "O–H 1.34", "O–H 1.10", "O–H 1.05"]}, {"between": ["intermediate 1", "an adduct"], "is_a_saddle": true, "energy_kJ_per_mol": 124.8, "changing_bonds_ang": ["O–H 1.35", "Si–Ge 3.16", "O–H 1.10", "O–H 1.52", "O–H 1.03"]}]}, "starts_in_the_search": 8153, "doubts": ["Some of these results are doubtful; see the notes after them."], "series": ["Si–GeH₃, with OH or GeH₃ on the centre, in which what changes is the number of GeH₃ groups on the centre", "Si(GeH₃)–GeH₃, with H or OH on the centre, in which what changes is the number of OH groups on the centre", "Si(GeH₃)–GeH₃, with OH or F on the centre, in which what changes is the number of F groups on the centre", "M(OH)₂ with two M′H₃ groups, one of which leaves, in which what changes is the elements M and M′", "Si(GeH₃)(OH)₂–GeH₃ with each etchant"], "structures_ang": {"the separate cluster": ["O -1.335 -1.035 1.150", "Si -0.541 0.064 0.185", "O -1.574 1.255 -0.349", "Ge 1.015 1.164 1.622", "Ge 0.428 -1.064 -1.697", "H -1.884 -1.717 0.731", "H -2.167 1.060 -1.092", "H 0.290 1.842 2.804", "H 2.030 0.153 2.190", "H 1.793 2.245 0.845", "H 1.190 -0.071 -2.600", "H 1.421 -2.152 -1.238", "H -0.665 -1.744 -2.552"], "the reactants' complex": ["O 1.423 0.563 -0.902", "Si -0.204 0.965 -0.947", "O -0.845 0.941 0.589", "Ge -1.190 -0.773 -2.265", "Ge -0.454 3.203 -1.751", "O 0.926 0.806 2.749", "O -1.663 -1.580 1.371", "O 2.193 -1.881 0.071", "O 0.830 -1.699 2.206", "H 1.961 -1.030 -0.374", "H -1.226 0.083 0.899", "H -0.556 -0.821 -3.670", "H -0.976 -2.143 -1.586", "H -2.707 -0.544 -2.420", "H -1.944 3.593 -1.800", "H 0.281 4.193 -0.823", "H 0.134 3.336 -3.170", "H 0.344 1.085 2.006", "H 1.785 1.225 2.578", "H 2.065 1.226 -0.600", "H -2.381 -1.719 2.011", "H -1.880 -2.136 0.603", "H 1.393 -1.832 1.342", "H 1.877 -2.581 -0.523", "H -0.136 -1.767 1.925", "H 0.951 -0.713 2.479"], "saddle 1": ["O 0.764 -1.447 0.419", "Si -0.272 -0.998 -0.841", "O -0.639 -2.227 -1.882", "Ge -0.261 1.278 -1.530", "Ge 2.458 -0.980 -2.425", "O 0.634 -0.443 2.724", "O -1.720 -1.017 0.071", "O -0.343 1.908 2.226", "O -2.596 0.886 1.412", "H 1.692 -1.529 0.136", "H 0.060 -2.449 -2.518", "H 0.887 2.008 -0.802", "H -1.583 2.016 -1.196", "H -0.027 1.378 -3.048", "H 2.459 -1.810 -3.783", "H 3.059 0.362 -3.023", "H 3.827 -1.561 -1.855", "H -0.009 -0.931 3.272", "H 0.678 -0.897 1.783", "H -0.358 2.550 2.957", "H -3.080 1.493 0.822", "H -2.031 -1.868 0.422", "H -1.769 1.375 1.740", "H 0.148 2.336 1.500", "H 0.274 0.502 2.588", "H -2.253 0.067 0.830"], "intermediate 1": ["O -0.635 -0.702 2.931", "Si 0.455 -0.680 1.704", "O 0.181 0.788 1.012", "Ge 2.711 -1.022 2.391", "Ge 1.655 1.446 -1.773", "O -1.848 0.916 -2.062", "O -1.545 -1.562 -1.470", "O 0.043 -1.791 0.521", "O -2.033 1.795 0.358", "H -0.648 -1.451 3.547", "H 0.735 1.025 0.169", "H 2.867 -2.420 3.018", "H 3.104 0.042 3.432", "H 3.644 -0.909 1.172", "H 0.530 1.682 -2.905", "H 2.459 0.368 -2.625", "H 2.532 2.698 -2.216", "H -2.521 1.113 -2.736", "H -2.784 1.386 0.828", "H -0.986 1.251 -2.412", "H -2.411 -1.935 -1.218", "H -0.918 -1.630 -0.656", "H -1.683 -0.575 -1.727", "H 0.318 -2.718 0.614", "H -2.074 1.505 -0.621", "H -1.147 1.379 0.723"], "saddle 2": ["O -0.648 -0.694 2.907", "Si 0.433 -0.655 1.668", "O 0.175 0.787 0.940", "Ge 2.693 -0.980 2.349", "Ge 1.627 1.415 -1.720", "O -1.896 0.897 -2.077", "O -1.558 -1.571 -1.478", "O 0.030 -1.797 0.506", "O -1.970 1.807 0.391", "H -0.653 -1.450 3.514", "H 0.784 1.030 -0.025", "H 2.877 -2.381 2.963", "H 3.087 0.077 3.398", "H 3.625 -0.845 1.129", "H 0.582 1.647 -2.905", "H 2.521 0.335 -2.446", "H 2.517 2.692 -1.984", "H -2.583 1.072 -2.742", "H -2.705 1.421 0.901", "H -1.052 1.238 -2.448", "H -2.418 -1.953 -1.225", "H -0.925 -1.640 -0.667", "H -1.708 -0.582 -1.731", "H 0.268 -2.729 0.643", "H -2.085 1.524 -0.569", "H -1.018 1.335 0.710"], "the products' complex": ["O -0.358 -1.615 -0.206", "Si -0.316 -0.948 1.287", "O 0.775 0.299 1.368", "Ge 0.104 -2.680 2.864", "Ge 2.486 0.294 -2.049", "O -1.369 0.085 -2.187", "O -1.717 -0.092 1.589", "O 0.129 2.801 0.318", "O -2.070 1.751 -0.311", "H 1.373 1.355 -2.032", "H 1.689 0.116 1.096", "H 1.441 -3.369 2.535", "H -1.022 -3.729 2.820", "H 0.183 -2.089 4.284", "H 3.627 0.766 -2.968", "H 3.032 0.098 -0.623", "H 1.921 -1.037 -2.570", "H -2.049 -0.266 -2.786", "H -0.678 -1.071 -0.965", "H -0.662 0.426 -2.762", "H -1.873 1.178 -1.126", "H -2.519 -0.590 1.816", "H 0.482 1.979 0.734", "H 0.694 2.952 -0.458", "H -1.190 2.290 -0.119", "H -2.113 1.097 0.450"], "saddle 3": ["O 0.495 -1.497 0.554", "Si 0.184 -0.414 -0.730", "O 0.535 1.271 -0.412", "Ge -0.755 -1.223 -2.812", "Ge 2.558 -0.679 -1.657", "O -0.074 -0.838 3.056", "O -1.428 -0.043 -0.066", "O -0.572 2.891 1.000", "O -1.693 0.768 2.289", "H 1.349 -1.954 0.510", "H 1.450 1.560 -0.561", "H -2.254 -1.624 -2.775", "H 0.036 -2.451 -3.327", "H -0.613 -0.134 -3.905", "H 3.186 -2.079 -1.365", "H 2.670 -0.549 -3.207", "H 3.644 0.321 -1.135", "H 0.217 -1.155 2.145", "H 0.702 -0.420 3.468", "H -0.070 2.116 0.290", "H -1.687 0.425 1.294", "H -2.086 -0.728 -0.254", "H -1.081 2.358 1.660", "H -1.220 3.420 0.501", "H -0.908 0.005 2.786", "H -2.586 0.653 2.656"], "intermediate 2": ["O 0.749 -1.215 0.650", "Si 0.162 -0.378 -0.743", "O 0.329 1.338 -0.729", "Ge -0.784 -1.628 -2.587", "Ge 2.511 -0.566 -1.832", "O 0.181 -0.633 3.012", "O -1.403 -0.139 0.036", "O -0.557 2.964 0.942", "O -1.591 1.067 2.306", "H 1.664 -1.531 0.599", "H 1.177 1.670 -1.060", "H -2.263 -2.077 -2.437", "H 0.051 -2.903 -2.865", "H -0.706 -0.780 -3.881", "H 2.533 -0.932 -3.349", "H 3.417 0.712 -1.774", "H 3.427 -1.666 -1.197", "H 0.421 -0.927 2.021", "H -0.564 0.065 2.911", "H -0.203 2.303 0.189", "H -1.664 0.565 1.422", "H -1.963 -0.929 0.024", "H -1.036 2.354 1.611", "H -1.222 3.558 0.547", "H -0.188 -1.402 3.484", "H -2.476 1.109 2.703"], "saddle 4": ["O 0.619 -1.181 0.580", "Si -0.166 -0.405 -0.703", "O 0.145 1.253 -0.779", "Ge -0.734 -1.656 -2.644", "Ge 2.629 -0.552 -1.966", "O 0.172 -0.602 3.009", "O -1.665 -0.188 0.077", "O -0.398 2.894 1.080", "O -1.643 1.093 2.394", "H 1.547 -1.415 0.414", "H 1.000 1.463 -1.192", "H -2.229 -2.072 -2.687", "H 0.127 -2.932 -2.708", "H -0.436 -0.802 -3.892", "H 2.892 -1.224 -3.374", "H 3.475 0.773 -2.199", "H 3.727 -1.351 -1.141", "H 0.375 -0.898 2.031", "H -0.586 0.086 2.934", "H -0.177 2.274 0.275", "H -1.868 0.596 1.554", "H -2.267 -0.946 0.056", "H -0.947 2.309 1.721", "H -0.966 3.622 0.764", "H -0.161 -1.373 3.504", "H -2.465 1.235 2.892"]}, "notes_on_the_results": {"doubts": ["For saddle 3: a further imaginary mode of 280i cm⁻¹ remained, though it was pushed along that mode and relaxed again."]}, "run_times": ["search by a learned potential (OrbMol-v2) plus a model of solvation (26 atoms): 915 s on 32 vCPUs (AMD EPYC).", "convergence of saddles, with the descents to their ends, by B3LYP-D4 in C-PCM water, in PySCF, 16 runs (26 atoms): 304 to 1,850 s each on 8 vCPUs (AMD EPYC, Intel Xeon).", "relaxation of the lowest candidates by B3LYP-D4 in C-PCM water, in PySCF, 8 runs (26 atoms): 39 to 866 s each on 8 vCPUs (AMD EPYC, Intel Xeon).", "vibrations by B3LYP-D4 in C-PCM water, in PySCF, 9 runs (13 to 26 atoms): 135 to 1,161 s each on 16 vCPUs (AMD EPYC, Intel Xeon).", "def2-TZVPD single points in PySCF, in four functionals in SMD water, and in ωB97M-V also in C-PCM and a vacuum, 20 runs (3 to 26 atoms): 18 to 1,002 s each on 4 vCPUs (AMD EPYC, Intel Xeon).", "search by a learned potential (OrbMol-v2) plus a model of solvation, 4 runs (11 to 13 atoms): 26 to 310 s each on 16 vCPUs (AMD EPYC, Intel Xeon).", "relaxation of the lowest candidates by B3LYP-D4 in C-PCM water, in PySCF, 5 runs (3 to 13 atoms): 17 to 197 s each on 4 vCPUs (AMD EPYC).", "vibrations by B3LYP-D4 in C-PCM water, in PySCF, 4 runs (3 to 13 atoms): 7 to 237 s each on 4 vCPUs (AMD EPYC, Intel Xeon).", "search by a learned potential (OrbMol-v2) plus a model of solvation, 2 runs (3 to 5 atoms): 10 to 15 s each on 4 vCPUs (AMD EPYC)."]}